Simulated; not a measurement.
{"formula": "Mg5Al", "space_group": "P-62m", "property": "relaxed structure and formation energy", "method": {"name": "r²SCAN", "program": "dft", "known_error": "On alloys and other crystals with few anions or none in our tests, it missed measured formation enthalpies by 0.05 eV per atom and volumes by 1.5% on average. Its competing phases and elements may have used any of our builds. Put on one zero, their energies agreed within 0.13 meV per atom in nine of ten, but about one magnetic run in fifty ended in another state."}, "notes": ["A learned potential took the relaxation's first steps, and DFT finished it. No distortion of lower symmetry was looked for, except any that an order of spins or orbitals brings, so the crystal may be unstable against one.", "The hull is built from a list of measured and predicted phases of these elements, in the same method. Most of those were relaxed by a learned potential and then loosely by DFT, which in a few left the potential's cell as it was.", "The states at the Fermi level are averaged over about 0.1 eV.", "A label such as Mg1 counts that element's sites, in the structure's order.", "The formation energy is relative to hcp Mg and fcc Al."], "values": {"formation_energy_eV_per_atom": 0.021, "energy_above_hull_meV_per_atom": 28, "cohesive_energy_eV_per_atom": 2.0, "band_gap_eV": 0.0, "states_at_fermi_level_per_eV_per_atom": 0.45, "unenhanced_sommerfeld_coefficient_mJ_per_K2_per_mol_of_atoms": 1.06, "density_g_per_cm3": 1.93, "volume_Å3_per_atom": 21.26, "magnetic_order": "none", "dimensions_of_bonding": 3, "is_polar": false, "nearest_neighbours_Å": {"Mg–Mg": 3.04, "Mg–Al": 3.07}, "neighbours": {"Mg1": "9 Mg (6 at 3.11 and 3 at 3.12 Å) and 3 Al at 3.12 Å [anticuboctahedron]", "Mg2": "10 Mg (2 at 3.04, 4 at 3.11 and 4 at 3.16 Å) and 2 Al at 3.07 Å [anticuboctahedron]", "Al": "12 Mg (6 at 3.07 and 6 at 3.12 Å) [anticuboctahedron]"}, "lowest_mixture_of_other_formulas": [{"formula": "Mg", "share_of_atoms": 0.583}, {"formula": "Mg3Al2", "space_group": "P4_132", "share_of_atoms": 0.417, "formation_energy_eV_per_atom": -0.018, "structure_is_from": "OQMD"}], "energy_above_that_mixture_meV_per_atom": 28}, "structure": {"cell": {"a": 5.407, "c": 5.039}, "sites": [["Mg", "2c", "1/3", "2/3", 0], ["Mg", "3g", 0.3243, 0, 0.5], ["Al", "1a", 0, 0, 0]], "relaxed_in": "r²SCAN", "before_relaxation": {"source": "a calculated one, made by putting other elements into a structure from the Materials Project or the Crystallography Open Database and relaxing it with the learned potential PET-OMat", "space_group": "P-62m", "cell": {"a": 5.374, "c": 5.164}, "sites": [["Mg", "2c", "1/3", "2/3", 0], ["Mg", "3g", 0.3256, 0, 0.5], ["Al", "1a", 0, 0, 0]]}}, "notes_on_the_results": {"notes": ["Another structure of this formula, one from Alexandria in space group Cm, lies 2 meV per atom above the crystal, which counts as a tie, and has nearly the same volume.", "No moments survive from a start with parallel spins."]}, "run_times": {"relaxation_and_ground_state": ["The learned potential PET-MAD, first guess at the structure, which DFT may not use (6 atoms): 17 s on 4 vCPUs (AMD EPYC).", "r²SCAN single point, 4 runs (6 atoms): from 6 s (7×7×7 k-mesh, light settings) to 11 s (5×5×5 k-mesh, spin-polarised) on 4 vCPUs (AMD EPYC), summing to 35 s.", "r²SCAN relaxation (6 atoms, 392 k-points, 4 steps): 12 s on 4 vCPUs (AMD EPYC).", "r²SCAN relaxation (6 atoms, 810 k-points, 5 steps): 7 s on 16 vCPUs (AMD EPYC).", "r²SCAN single point with band energies (6 atoms, 8×8×8 k-mesh, bands at 147 k-points): 11 s on 4 vCPUs (AMD EPYC).", "Together these used 6.9 vCPU-minutes."]}}